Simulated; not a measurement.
{"formula": "Ca5GeBi2", "space_group": "Pnma", "property": "spin–orbit splittings at the band edges", "method": {"name": "r²SCAN with spin–orbit coupling", "program": "dft", "known_error": "In our tests on 11 semiconductors with no atom heavier than tellurium, r²SCAN's split-off energies were typically 5% under the measured ones (in Carrier and Wei, arXiv:cond-mat/0403409), while its gaps are usually too narrow, and its spin splittings have had only one test against measurement (Sakano et al., arXiv:1205.3005)."}, "notes": ["The bands, and so the gap, were made self-consistent with spin–orbit coupling, with no atom moved.", "The crystal has an inversion, which with time reversal keeps every level twofold, so no band's spins are split.", "Coordinates of k are in the reciprocal axes of the conventional cell.", "The remaining notes are on the crystal's structure and ground state.", "Without spin–orbit coupling, the gap in r²SCAN+rVV10 of a compound of Pb, Bi or Po can be far wider than the real one, as it is in PbTe and Bi₂Te₃.", "With spin–orbit coupling a gap in r²SCAN+rVV10 is usually too narrow, so it needn't be nearer the real one than the gap without."], "caution": "Some of these results are doubtful; see the notes after them.", "structure": {"cell": {"a": 12.943, "b": 9.47, "c": 8.077}, "sites": [["Ca", "4c", 0.0005, 0.25, 0.0554], ["Ca", "4c", 0.1925, 0.25, 0.6516], ["Ca", "4c", 0.2854, 0.25, 0.176], ["Ca", "8d", 0.0802, 0.526, 0.3321], ["Ge", "4c", 0.0061, 0.25, 0.4462], ["Bi", "8d", 0.1691, 0.0054, 0.9507]], "relaxed_in": "r²SCAN+rVV10", "starting_structure": "a guess, made by putting other elements into another crystal's structure, and relaxing or resizing it with learned potentials"}, "values": {"r²SCAN_gap_without_the_coupling_eV": 0.51, "r²SCAN_gap_with_the_coupling_eV": 0.35, "valence_top_at": "Γ", "conduction_bottom_at": "near k = (0, 0, 0.08)", "valence_spin_splitting_meV": 0, "valence_spin_splitting_coefficient_α_eV_Å": 0, "conduction_spin_splitting_meV": 0, "conduction_spin_splitting_coefficient_α_eV_Å": 0}, "ground_state": {"method": "r²SCAN+rVV10", "program": "dft", "energy_above_hull_meV_per_atom": 0, "magnetic_order": "none"}, "notes_on_the_results": {"notes": ["Without the coupling, the valence edge at Γ has three levels within 352 meV. With it, the second pair of levels there lies 229 meV lower than the first, and the third 506 meV lower. The closest fit to one threefold level has a split-off energy of 313 meV. That doesn't count as a value, since levels so far apart may be unrelated, and fit by chance.", "Without the coupling, the conduction edge isn't a threefold level that lies clear of the other bands, so it gets no split-off energy.", "The remaining notes are on the crystal's structure and ground state.", "The ground state's band edges weren't searched for again with spin–orbit coupling, so its gap with that may be too wide."]}, "run_times": {"this_property": ["r²SCAN single point (32 atoms, 12 k-points): 33 s on 4 vCPUs (AMD EPYC).", "r²SCAN single point (32 atoms, 54 k-points): 20 s on 16 vCPUs (AMD EPYC).", "r²SCAN single point with band energies, 3 runs (32 atoms, 24 k-points): from 18 s (bands at 4 k-points) to 60 s (bands at 57 k-points) on 16 vCPUs (AMD EPYC), summing to 98 s.", "r²SCAN+SOC single point with band energies (32 atoms, 24 k-points, with a search for the band edges over many further k-points): 64 s on 16 vCPUs (AMD EPYC).", "Together these used 51 vCPU-minutes."]}}